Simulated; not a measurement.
{"property": "migration barrier of a dopant or an impurity", "host": "GaN", "host_structure": "wurtzite", "guest": "Pd", "defect": "interstitial Pd", "charge": 2, "unpaired_electrons": 2, "choice_of_charge": "A rough first look in r²SCAN tried the charges +2, +1 and 0. This one was taken as the lowest of those over part of the gap. It needn't be the stable one at a given Fermi level.", "definition": "The highest point of the lowest path that was found on which the guest can travel without end in at least one direction, counted from the defect's lowest form (a form is a relaxed local minimum), at a fixed charge and spin. As for diffusion in equilibrium, the path needn't pass through that form, though a guest that starts there has to get out of it first. The guest may take a host atom's site while that atom stays beside it (within 3.3 Å for the lowest form, unless the path has a lower one, and about 4.7 Å on the way, or 0.3 Å more in the larger cell). It leaves out the energy to form the defect, and any trapping at others.", "method": "Plane-wave PAW DFT in our DFT code, on the host's r²SCAN lattice, with the supercell fixed and all atoms free. Forms were relaxed from many starts and joined by climbing-image elastic bands, in r²SCAN at 420 eV, in 96 sites with one mean-value k-point. The search then went on from its low forms and hops in 300 sites with one mean-value k-point. In all it took 196 relaxations and 153 bands in r²SCAN. r²SCAN's barrier is from single points on the deciding structures, at 520 eV with 2×2×2 k-points. HSE06's adds to each of those the change from r²SCAN to HSE06 in the 96-site cell, where both relaxed the forms and the bands. HSE06 had no search of its own. The number of unpaired electrons was held, and a path on which it changes could be lower. A charged cell has a uniform background, and no correction, which would nearly cancel in a barrier. There is no zero-point, thermal, spin–orbit or added dispersion term.", "known_errors": "Against measured barriers of interstitials, r²SCAN missed 13 in covalent semiconductors, mostly silicon, by 0.11 eV on average (at worst 0.75 too low); 5 of H, Li and He in TiO₂, SnO₂ and In₂O₃ by 0.42 eV on average (at worst 1.15 too low); and 10 loosely measured ones, most in nitrides, by 0.43 eV on average (at worst 1.15 too low). HSE06 did about as well. None was of a halogen or in HfO₂, ZrO₂ or Al₂O₃, and a measured barrier can include trapping or be along a harder direction. The search can miss a lower form or path. A second one, with other random starts and twice the effort, moved 3 of 97 barriers by over 0.1 eV. VASP, on the same structures, came within 0.02 eV of 18 r²SCAN barriers of closed-shell defects in hosts with a gap, on average, and 0.11 at worst.", "doubts": ["Some of these results are doubtful; see the notes after them."], "migration_barrier_eV": {"r2SCAN": 0.62, "HSE06": 0.63}, "r2SCAN_barrier_is_for_travel": "within the (0 0 1) plane", "directions": {"about": "These are r²SCAN's as relaxed, and those by extent count from form A. Directions and planes are in the conventional cell, and stand for their equivalents, which together may span more dimensions than one path does. All but the lowest had a lighter search, and so are upper bounds.", "r2SCAN_barriers_by_extent_of_travel_eV": {"within the (0 0 1) plane": 0.62, "in all three dimensions": 1.12}}, "path": {"about": "Structures and energies here are r²SCAN's as relaxed, before the final single points, and energies count from form A. A letter stands for all of a form's copies by symmetry, and a hop may be taken either way. Up to five of the lowest forms are listed, with those on the path. Other atoms than those named may lie well off their sites.", "forms": {"A": {"r2SCAN_energy_eV": 0.0, "is": "Pd between the sites. Nearest to the guest are 1 N at 2.09 Å, 4 N at 2.31 to 2.36 Å and 3 Ga at 2.33 to 2.42 Å."}, "B": {"r2SCAN_energy_eV": 0.06, "is": "Pd between the sites. Nearest to the guest are 6 N at 2.20 to 2.38 Å, 3 Ga at 2.31 Å and at least 3 Ga at 2.67 Å."}, "C": {"r2SCAN_energy_eV": 0.32, "is": "Pd between the sites. Nearest to the guest are 3 N at 1.95 to 2.24 Å and 2 Ga at 2.30 to 2.44 Å."}, "D": {"r2SCAN_energy_eV": 0.88, "is": "Pd 0.8 Å from a site of N, with a displaced N atom 3.3 Å from it. Nearest to the guest are 4 Ga at 2.30 to 2.41 Å and 4 N at 2.71 to 2.79 Å."}}, "hops": [{"hop": 1, "between": ["A", "B"], "largest_moves": "Ga by 0.7 Å and Pd by 0.4 Å", "r2SCAN_energies_along_it_eV": [0.0, 0.05, 0.11, 0.09, 0.06]}, {"hop": 2, "between": ["A", "A"], "largest_moves": "Pd by 2.5 Å", "r2SCAN_energies_along_it_eV": [0.0, 0.3, 0.57, 0.62, 0.57, 0.31, 0.0], "is_the_highest": true, "its_moments_or_occupations_change_on_the_way": true}], "a_sequence_of_hops_that_repeats": [1, 1, 2], "at_the_highest_saddle": "Nearest to the guest are 1 N at 1.87 Å, 1 N at 2.10 Å and 2 Ga at 2.30 to 2.34 Å."}, "other_spins_with_energies_over_this_lowest_form": [{"unpaired_electrons": 0, "is_a_closed_shell": true, "lowest_form_eV": {"r2SCAN": 0.21, "HSE06": 0.22}, "top_of_its_path_eV": {"r2SCAN": 0.41, "HSE06": 0.44}}], "r2SCAN_as_relaxed_by_sites_in_the_supercell_eV": {"96": 0.67, "300": 0.61, "96, for the larger cell's form and saddle": 0.66}, "structures": {"about": "The cells are the host's r²SCAN ones. The atoms are those within 4.5 Å of the guest, in Å from it, as r²SCAN relaxed them. The saddle needn't lie beside the lowest form.", "space_group": "P6_3mc (186)", "conventional_cell_ang": [[3.183, 0.0, 0.0], [-1.591, 2.757, 0.0], [0.0, 0.0, 5.183]], "supercell_ang": [[0.0, 0.0, 15.55], [15.915, 0.0, 0.0], [-7.957, 13.783, 0.0]], "lowest_form": ["Pd 0.00 0.00 0.00", "N 1.24 -0.71 1.53", "N 1.24 1.19 -1.54", "N -0.41 -1.67 -1.54", "Ga 1.37 -0.79 -1.71", "N -0.35 2.04 1.13", "N -1.95 -0.72 1.13", "Ga -0.43 2.21 -0.90", "Ga -2.13 -0.74 -0.90", "Ga 1.31 1.19 1.93", "Ga -0.38 -1.73 1.93", "N -1.98 1.14 -1.49", "Ga -1.99 1.15 1.81", "Ga 2.84 2.05 -0.81", "Ga -0.36 -3.49 -0.81", "N 2.83 2.05 1.14", "N -0.36 -3.48 1.14", "N 2.95 -1.71 -1.58", "Ga 2.87 -1.66 1.79", "Ga 1.22 1.23 -3.54", "Ga -0.46 -1.68 -3.54", "Ga -1.98 1.14 -3.46", "N 1.25 -0.72 -3.93", "N 1.23 1.16 3.83", "N -0.39 -1.65 3.83", "Ga -3.58 2.07 -0.82", "N -3.55 2.05 1.12", "N -0.37 3.97 -1.50", "N -3.63 -1.67 -1.50", "Ga -0.36 3.92 1.78", "Ga -3.57 -1.65 1.78", "N -1.95 1.13 3.74"], "highest_saddle": ["Pd 0.00 0.00 0.00", "N 0.00 1.20 1.44", "N 0.00 -1.08 -1.80", "Ga 0.00 1.03 -2.05", "Ga 0.00 -1.41 1.86", "N -1.61 -1.95 0.95", "N 1.61 -1.95 0.95", "Ga -1.63 -1.94 -1.06", "Ga 1.63 -1.94 -1.06", "N -1.68 1.86 -1.79", "N 1.68 1.86 -1.79", "Ga -1.73 1.90 1.70", "Ga 1.73 1.90 1.70", "N -3.17 0.87 0.94", "N 3.18 0.87 0.94", "Ga -3.18 0.87 -1.02", "Ga 3.18 0.87 -1.02", "Ga -3.19 -0.97 1.60", "Ga 3.19 -0.97 1.60", "N -3.18 -0.97 -1.66", "N 3.18 -0.97 -1.66", "N 0.00 -1.00 3.66", "Ga 0.00 -1.08 -3.76", "N -1.61 3.66 0.93", "N 1.62 3.66 0.93", "Ga -1.60 3.65 -1.02", "Ga 1.60 3.65 -1.02", "N 0.00 0.90 -4.14", "Ga 0.00 0.90 4.17", "N -1.64 1.81 3.63", "N 1.64 1.81 3.63", "N -1.59 -3.76 -1.66", "N 1.60 -3.76 -1.66", "Ga -1.62 -3.82 1.59", "Ga 1.62 -3.82 1.59"]}, "notes_on_the_results": {"doubts": ["If the spin changes on the way, to 0 unpaired electrons, the barrier in r²SCAN could be as low as 0.41 eV. The crossing between the spins wasn't calculated.", "If the spin changes on the way, to 0 unpaired electrons, the barrier in HSE06 could be as low as 0.44 eV. The crossing between the spins wasn't calculated."]}, "warnings_in_any_run_including_those_set_aside": {"cutoff_below_recommended": "The cutoff of 420 eV is below the recommended 500 eV.", "changed_orbitals": "An atom's p, d or f electrons moved to other orbitals or atoms between two SCF runs.", "changed_spin": "The magnetic moment of an atom or the cell changed by 0.1 Bohr magnetons between two SCF runs.", "lost_moment": "An atom or the cell lost its initial magnetic moment.", "neb_electronic_states": "The barrier may be based on energies from two different electronic states.", "neb_end_point": "The first end point is at least 0.005 eV higher than another geometry on the same side of the energy maximum, so the barrier from this end point is underestimated."}, "run_times": ["a first look at one charge, with several r²SCAN relaxations side by side, in our DFT code (97 atoms): 498 s on 16 vCPUs (AMD EPYC).", "a stretch of the search, which is many r²SCAN relaxations and elastic bands, in our DFT code, 8 runs (97 to 301 atoms): 4,713 to 7,173 s each on 16 vCPUs (AMD EPYC, Intel Xeon).", "r²SCAN single point, in our DFT code, 6 runs (97 atoms): 16 to 25 s each on 16 vCPUs (AMD EPYC, Intel Xeon).", "a stretch of the search, which is many r²SCAN relaxations and elastic bands, in our DFT code, 2 runs (301 atoms): 4,002 to 6,193 s each on 32 vCPUs (AMD EPYC).", "r²SCAN single point, at the higher cutoff and on the finer mesh, in our DFT code, 8 runs (301 atoms): 528 to 1,106 s each on 16 vCPUs (AMD EPYC).", "relaxations in r²SCAN and then in HSE06, in our DFT code, 5 runs (97 atoms): 138 to 276 s each on 16 vCPUs (AMD EPYC).", "elastic bands in r²SCAN and then in HSE06, with their ends' relaxations, in our DFT code, 3 runs (97 atoms): 812 to 1,983 s each on 16 vCPUs (AMD EPYC).", "HSE06 single point, in our DFT code, 2 runs (97 atoms): 97 to 175 s each on 16 vCPUs (AMD EPYC).", "r²SCAN single points that test a closed shell against spin-polarised states, in our DFT code (301 atoms): 1,278 s on 16 vCPUs (AMD EPYC).", "r²SCAN and HSE06 single points that test a closed shell against spin-polarised states, in our DFT code, 2 runs (97 atoms): 538 to 774 s each on 16 vCPUs (AMD EPYC)."]}